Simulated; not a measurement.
{"formula": "Zr2Ir3Ge", "space_group": "R-3m", "property": "orbital make-up of the electronic states", "method": {"name": "r²SCAN, with Löwdin's projections of the states", "program": "our DFT code", "known_error": "In our tests on 61 crystals, our DFT code and VASP agreed within 0.05 eV on a centre and 1 point on a share nine times in ten, but another choice of orbitals often changes a share by 10 to 60% of itself, and typically moves a centre by 0.1 eV, or by 0.3 for an early metal's d and 0.7 for a metal's p."}, "notes": ["Our DFT code projects the states on free atoms' orbitals, made orthogonal by Löwdin's method, and our own script averages over energy, so counts and shares are approximate.", "A shell's centre is the mean energy of the middle 80% of its filled states, over all its element's atoms, and its marks are the means around their 10% and 90% points. Its count includes its share of the bonds, so a formally empty shell has one too.", "Energies are from the Fermi level, and states are counted down to −12 eV, or −17 for Zr 4d, Ge 4s and Ge 4p. A shell may have gaps between its marks, so its centre is a mean and needn't be a level. Weight in a distant band can pull a mark far out, and the centre too.", "Densities of states are of both spins, and are converged to about 5%, except beside narrow peaks and in dips. Those at the Fermi level are averaged over about 0.1 eV, so beside a steep edge they take in its tail.", "The rest of the states lies in shells that aren't named, such as most elements' outer s, or in no orbital, as between the atoms. Most metals' empty p shells aren't projected on, so their neighbours' counts and shares take in part of that weight.", "These states are calculated without spin–orbit coupling, which would split Ir 5d."], "structure": {"cell": {"a": 5.372, "c": 11.939}, "sites": [["Zr", "6c", 0, 0, 0.3739], ["Ir", "9d", 0.5, 0, 0.5], ["Ge", "3a", 0, 0, 0]], "relaxed_in": "r²SCAN", "starting_structure": "a calculated one from the Alexandria database"}, "values": {"filled_shells": {"Zr 4d": {"electrons_per_atom": 3.0, "centre_eV": -2.76, "lower_mark_eV": -5.8, "upper_mark_eV": -0.5}, "Ir 5d": {"electrons_per_atom": 8.0, "centre_eV": -3.4, "lower_mark_eV": -5.8, "upper_mark_eV": -1.0}, "Ge 4s": {"electrons_per_atom": 1.3, "centre_eV": -10.27, "lower_mark_eV": -11.5, "upper_mark_eV": -4.3}, "Ge 4p": {"electrons_per_atom": 2.9, "centre_eV": -4.83, "lower_mark_eV": -7.3, "upper_mark_eV": -1.3}}, "states_at_the_fermi_level_per_eV_per_atom": 0.46, "mean_states_per_eV_per_atom_in_ranges_from_the_fermi_level": {"−1.5 to 0 eV": 0.82, "−0.3 to 0 eV": 0.49, "0 to 0.3 eV": 0.52, "0 to 1.5 eV": 0.68}, "shares_at_the_fermi_level_percent": {"Zr 4d": 41, "Ir 5d": 36, "Ge 4p": 7, "Ge 4s": 1, "the rest": 14}, "states_at_the_fermi_level_per_eV_per_atom_of_its_element": {"Zr 4d": 0.58, "Ir 5d": 0.33, "Ge 4s": 0.042, "Ge 4p": 0.21}}, "ground_state": {"method": "r²SCAN", "program": "our DFT code", "energy_above_hull_meV_per_atom": 92, "magnetic_order": "none"}, "notes_on_the_results": {"notes": ["Within 1.5 eV of the Fermi level the density of states, per eV and atom and averaged over about 0.1 eV, is highest (1.36) at −1.00 eV. Within 1.5 eV of the Fermi level it is lowest (0.43) at +1.30 eV."]}, "run_times": {"this_property": ["Our DFT code, r²SCAN single point with density of states (6 atoms, 8×8×8 k-mesh, 15×15×15 k-mesh for the density of states): 7 s on 16 vCPUs (AMD EPYC)."]}}